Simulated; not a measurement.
{"title": "Selective deposition: HfCp(NMe₂)₃ [(cyclopentadienyl)tris(dimethylamido)hafnium] on a layer of the inhibitor SiPh(OMe)₃ [trimethoxy(phenyl)silane] on bare W(110)", "layer": {"molecules_in_the_full_cell": 2, "molecules_per_nm2": 1.3, "note": "The layer is taken as given here, whether or not it would form and last at a process's temperature."}, "notation": "A star marks what is bound to the surface, and an inhibitor's group is written as its formula in square brackets.", "series": [{"series": "Selective deposition: HfCp(NMe₂)₃ [(cyclopentadienyl)tris(dimethylamido)hafnium] on a layer of SiPh(OMe)₃ [trimethoxy(phenyl)silane] on each surface", "what_changes": "the surface"}, {"series": "Selective deposition: each precursor on a layer of SiPh(OMe)₃ [trimethoxy(phenyl)silane] on bare W(110)", "what_changes": "the precursor"}, {"series": "Selective deposition: HfCp(NMe₂)₃ [(cyclopentadienyl)tris(dimethylamido)hafnium] on a layer of each inhibitor on bare W(110)", "what_changes": "the inhibitor"}], "method": {"slab": "The slab was cut from the bulk crystal, with 4 atomic layers. The lowest 2 are held at the bulk's places. Its pattern was then repeated in a wider cell. Learned potentials proposed the layer's packing. For this record DFT relaxed all but the 42 held atoms of the slab's 136 (W₈₄Si₂C₁₈H₂₆O₆), in a periodic cell of 12.94 by 12.94 Å at 118° (1.48 nm²) that is 30 Å high. Those atoms and that height are the full layer's.", "dft": "Plane-wave PAW DFT, with a cutoff of 540 eV (around which the plane waves fade out), a 2×2 mesh of k-points shifted from Γ by 0.5 and 0.5 of a step, Gaussian smearing of 0.2 eV and a dipole correction. Each gas is one molecule in a box, at the same cutoff. Structures were converged on r²SCAN+rVV10's own forces, to 0.05 eV/Å, or at worst 0.1, unless a doubt says otherwise, by our optimiser, in which a learned potential only chooses the next point. Each energy is then a single point with a search for lower electronic states, magnetic ones included. The values in optB88-vdW and rev-vdW-DF2 are such single points on r²SCAN+rVV10's structures, and not those methods' own minima or saddles.", "search": "The structures were proposed by the potential PET-MAD (PET-MAD-S 1.6, learned from r²SCAN without spin), with D3(BJ) added. For binding, the whole precursor was dropped on the layer from up to 32 starts, and the lowest were briefly annealed with the layer. A reaction's own start counts as bound too, unless the potential's way in to it has a hump that would hinder it. A lower start behind such a hump is noted, or listed as a reaction if it binds by over 1.8 eV. Each search's energies count from the lowest, in DFT, of a few forms of the layer alone, among them any lower one that it had itself made. These reactions were searched, unless a note says otherwise: the sort that is fastest on the clean face and up to two others, at the roomiest places that the layer leaves, and the likeliest of a few sorts of attack on the inhibitor. For each, the precursor was lowered into the layer from up to 32 starts, held with its bonds half made, and annealed. The lowest structures were climbed to saddles, or scanned along those bonds. Where the top was low, the precursor was also drawn back out by stages, to look for a higher point on its way in. DFT then converged the best path's top and its products, but didn't follow the path between them. A saddle has a negative curvature in DFT along the reacting bonds, and may have soft unstable motions besides. Where none was reached, the top is a structure that springs held, without the springs' energy, which can lie above or below the true saddle. Where the way in has a top too, the values are for the one whose free energy at 500 K is estimated to be higher, and each rate takes whichever is higher by its own method and temperature. A second learned potential also annealed some of the best structures, and its structure is used where DFT found that clearly lower. A lower pose or path, or another reaction altogether, may exist.", "states": "All of these are r²SCAN+rVV10's, unless a key names another method. An atom's number is its place in the cell, and a bonded neighbour is any atom within about 1.3 times the sum of the covalent radii, which at a saddle can be a mere contact. Energies count from the surface before the step, with any arriving gas far away. The dipole is the whole cell's, and is positive where its positive end is on top. The room above a site is the mean distance to the inhibitors' nearest heavy atom from points 1.5, 3 and 4.5 Å above it, each counted up to 6 Å. Positions are those of the precursor and the atoms that hold it, with the vacuum along +z.", "rates": "Rates are by transition-state theory, from each named method's energies on r²SCAN+rVV10's structures, with a value for each temperature. The spread is the range of the methods' logarithms. rev-vdW-DF2 and optB88-vdW are close kin, so their agreement shows little. Gases are ideal, with their translation, rigid rotation, symmetry number and spin. Estimated vibrations come from a rule of ours, which turns a gas's rigid motions into soft vibrations and is fitted to calculated ones, so their prefactors are only typical ones. On 919 calculated states, most of them outside that fit, it misses the free energy's thermal part by 12% on average (about 13-fold in a rate at 280 °C), and by far more with bulky ligands, so it's shifted to match a like calculated state where there is one. For a bulky precursor that is bonded or reacting on an insulator's layer, that shift instead comes from fits of ours to how tightly its structure is held, made on about 4,000 calculated states. With each face left out in turn, they miss those states' thermal part by 5% on average (about threefold in a rate at 250 °C). They're less sure in the most crowded states, and at a top that is no saddle. On a conductor's layer the same fits are used, and are less sure, since they were made on insulators. They're corrected there by half of their mean miss on the clean face, for that precursor or else for others. Every site is taken to cover 0.2 nm², to match the calculated one, to ignore its neighbours and to trap each molecule that strikes it while it's empty. Desorption follows from that by detailed balance. “At once” marks a constant over kT/h, about 10¹³ s⁻¹, where this theory fails and no spread is given. A reaction's rate is how fast an unreacted site is converted for good, if that were its only reaction. A product can fall back until its by-product leaves, or until a further step uses it up, which is assumed to take a second. Only the time that a site spends unreacted is counted, so a rate can exceed that step's. An H atom that splits off an arriving molecule on a metal is assumed not to return. The rate includes the wait for a molecule, so it can't exceed the collisions, and methods that all reach that limit may still differ on the barrier. Tunnelling, other conformers and a weakly bound molecule's free gliding are left out, so the spread isn't the whole error. These are single steps on an ideal face, and not rates of growth."}, "known_errors": ["This method's transition states missed our check against measurements: r²SCAN+rVV10 put 18 of 19, mostly of small molecules on silicon and metals, lower against the gas than experiments do, and was off by 0.38 eV on average (76% of their mean size, or 3.7 decades in a rate at 250 °C), and rev-vdW-DF2 by 0.30 eV (59%). A second check judged r²SCAN+rVV10's mean errors by pass marks that we fixed beforehand. Its measurements are mostly of small molecules, and its desorptions mostly of weakly bound ones, near 200 K. The 55 free-energy barriers to desorption from metals were 22% off, mostly too high, which passes, but is no better than guessing one value for all (rev-vdW-DF2 was 30% off, mostly too low, and misses). Without Au and Ag r²SCAN+rVV10's error is 32%, which would miss. The 31 on bare oxides and graphite were 18% off, which passes (rev-vdW-DF2 was 29% off, and misses). The 20 prefactors of desorption were 1.5 decades off, mostly too high, which only just passes, but is no better than guessing one value for all. The 16 free-energy barriers to a first reaction on metals were 26% off, mostly too low, which misses (rev-vdW-DF2 was 26% off, mostly too low, and misses). The 14 free-energy barriers to a layer's decomposition on metals were 51% off, mostly too high, which misses, and is no better than guessing one value for all (rev-vdW-DF2 was 50% off, and misses). The worst was four times too high, in a perfect layer that left its fragments no free site, and 3 more layers gave no value. The 10 chances that a precursor reacts at a collision were 4.2 decades off, too high in 8, which misses, and is no better than guessing one value for all (rev-vdW-DF2 was 4.0 decades off, too high in 8, and misses). About half of those references are our estimates from the dose that saturates a face, whereas the calculation is for its best site. The 12 chances that H₂ or CH₄ reacts at a collision with a metal were 1.6 decades off, too high in 12, which passes (rev-vdW-DF2 was 1.0 decades off, too high in 10, and passes). The 43 full layers' densities were 27% off, which misses. On metals the outcome was right for 42 of 43 molecules that react on heating, and 18 of 27 that leave whole, which misses. Another 5 of its slowest cases hadn't ended. No rate was checked for a precursor of Mo, Ru or Hf, on a native oxide, or for any precursor on a layer.", "The layer is one packing in a small periodic cell, on an ideal slab, and a missing molecule repeats in every cell. A real layer has a range of gaps, and boundaries and dirt, and can spread aside to make room. A co-reactant can also change it, as by hydrolysing a silane's remaining ligands. So these numbers don't say whether a real film grows. No barrier in a layer has been checked against a measurement.", "Forty cases on layers were searched again, from another seed and with twice the effort. In r²SCAN+rVV10, 76 bound states moved by 0.06 eV on average (5% of the binding), and three were lower by 0.2 to 0.9 eV. 126 reactions' tops moved by 0.15 eV (13% of their mean distance from the gas's level): 12 were lower by 0.2 to 1.3 eV, and 14 higher by 0.2 to 1.0. So the fastest rate at 250 °C moved over a hundredfold on 17 of 75 faces. Both searches share their potentials and their rules for sites, and can miss the same path.", "Outside the rates, energies are electronic ones, extrapolated to no smearing, with no zero-point, thermal or entropy terms and no spin–orbit coupling. They hold for this slab and coverage, and the slab's size wasn't varied for this case.", "These are calculated steps on ideal slabs, and no forecast of whether or where a film grows, even where the methods agree. A rule that we built on such steps called 22 of 50 published cases of selective deposition rightly (44%), where always saying “no selectivity” gets 25."], "doubts": ["Some of these results are doubtful; see the notes after them."], "on_the_full_layer": {"the_layer_alone": {"room_above_the_roomiest_site_Å": 3.7, "work_function_eV": 3.05, "dipole_e_Å": 1.64}, "binding": {"value": {"quantity": "adsorption energy of the whole precursor, which is negative where it binds", "eV": {"r²SCAN+rVV10": -1.18, "optB88-vdW": -1.41, "rev-vdW-DF2": -1.03}, "agreement": "The slab's 3 methods with dispersion agree on the sign, and span 0.38 eV, or 32% of r²SCAN+rVV10's value."}, "held_by": "no bond or hydrogen bond, going by distances", "shortest_distances_Å": {"its H to the face's W": 3.01}, "height_of_its_Hf_above_the_undisturbed_layer's_highest_heavy_atom_Å": 0.7, "bader_charge_of_the_bound_molecule_e": -0.02}, "reactions": [{"sort": "scission of one of its C–H bonds", "equation": "HfCp(NMe₂)₃ → C₁₁H₂₂HfN₃* + H*, by C–H scission, where the product has changes beyond this equation (1 more C–H bond parted)", "outcome": "DFT converged a saddle, which in the learned potential leads from the whole precursor to the products. On the way in between the inhibitors, the potential found no hump that lay above both its own top of the reaction and a level 1.1 eV under the gas.", "values": [{"quantity": "energy of the saddle, from the layer and the gas apart", "eV": {"r²SCAN+rVV10": -0.33, "optB88-vdW": -0.37, "rev-vdW-DF2": -0.11}, "agreement": "The slab's 3 methods with dispersion agree on the sign, and span 0.26 eV, or 79% of r²SCAN+rVV10's value."}, {"quantity": "barrier, from the bound precursor to the saddle", "eV": {"r²SCAN+rVV10": 0.85, "optB88-vdW": 1.04, "rev-vdW-DF2": 0.93}, "agreement": "The slab's 3 methods with dispersion span 0.19 eV, or 22% of r²SCAN+rVV10's value."}, {"quantity": "that top less the same reaction's on the clean face, each from its own reactants apart, in its own cell and at its own best site, which needn't be the same one", "eV": {"r²SCAN+rVV10": 3.62, "optB88-vdW": 2.6, "rev-vdW-DF2": 3.22}, "agreement": "The slab's 3 methods with dispersion agree on the sign, and span 1.02 eV, or 28% of r²SCAN+rVV10's value."}, {"quantity": "reaction energy with all the products on the surface, from the layer and the gas apart", "eV": {"r²SCAN+rVV10": -1.82, "optB88-vdW": -1.57, "rev-vdW-DF2": -1.38}, "agreement": "The slab's 3 methods with dispersion agree on the sign, and span 0.44 eV, or 24% of r²SCAN+rVV10's value."}], "states": [{"state": "the reaction's top", "energy_eV": -0.33, "lengths_Å": {"C148–H151": 1.64, "H151–W67": 1.82, "C148–W67": 2.53}, "height_of_its_Hf_above_the_undisturbed_layer's_highest_heavy_atom_Å": 0.3, "bonded_neighbours_Å": {"W67": "H151 1.82, C148 2.53, 10 W at 2.72 to 3.19", "C148": "H153 1.09, H152 1.11, N149 1.40, W67 2.53", "H151": "W67 1.82"}, "bader_charges_e": {"W67": 0.22, "C148": 0.23, "H151": -0.24}, "work_function_eV": 2.79, "dipole_e_Å": 1.86}, {"state": "the products on the surface", "energy_eV": -1.82, "lengths_Å": {"C148–H151": 2.57, "H151–W67": 1.87, "C148–W67": 2.08}, "height_of_its_Hf_above_the_undisturbed_layer's_highest_heavy_atom_Å": -0.1, "bonded_neighbours_Å": {"W67": "H151 1.87, C148 2.08, 10 W at 2.71 to 3.23", "C148": "H153 1.16, N149 1.36, W67 2.08, W83 2.45", "H151": "W72 1.83, W67 1.87"}, "bader_charges_e": {"W67": 0.49, "C148": 0.06, "H151": -0.46}, "work_function_eV": 2.66, "dipole_e_Å": 1.96}], "positions_Å": {"the reaction's top": "W67 -0.81 10.93 12.71; Hf137 -1.38 11.29 18.17; C138 0.27 9.43 18.63; C139 0.24 10.22 19.80; C140 -1.05 10.11 20.37; C141 -1.82 9.24 19.56; C142 -1.01 8.83 18.47; H143 1.11 9.32 17.96; H144 1.06 10.81 20.17; H145 -1.39 10.60 21.27; H146 -2.85 8.97 19.72; H147 -1.31 8.18 17.66; C148 -0.96 10.83 15.23; N149 -0.37 11.48 16.33; C150 1.07 11.52 16.24; H151 -0.84 12.05 14.14; H152 -0.43 9.90 14.95; H153 -2.03 10.70 15.36; H154 1.40 12.08 15.34; H155 1.51 12.01 17.12; H156 1.50 10.51 16.14; C157 -1.46 14.17 18.34; N158 -1.01 13.03 19.13; C159 -0.47 13.48 20.39; H160 -0.65 14.87 18.14; H161 -1.87 13.85 17.37; H162 -2.26 14.73 18.85; H163 -1.21 14.05 20.97; H164 -0.14 12.64 21.00; H165 0.39 14.15 20.23; C166 -4.34 12.30 18.12; N167 -3.39 11.26 17.77; C168 -4.11 10.09 17.30; H169 -5.05 11.94 18.88; H170 -3.84 13.18 18.52; H171 -4.92 12.62 17.24; H172 -3.42 9.28 17.02; H173 -4.72 10.32 16.41; H174 -4.79 9.71 18.08"}, "notes_on_the_results": {"doubts": ["Bonds that the equation doesn't show have changed in the products on the surface (C148–H152 parted), and its energy includes that."]}}, {"sort": "scission of its Hf–NMe₂ bond", "equation": "HfCp(NMe₂)₃ → Hf(C₅H₅)(NMe₂)₂* + NMe₂*"}, {"sort": "an attack at the O that anchors the inhibitor, with a ligand going to the face's W", "equation": "[C₃H₉O₃Si]* + HfCp(NMe₂)₃ → NMe₂* + [C₃H₉O₃Si]Hf(C₅H₅)(NMe₂)₂*", "outcome": "DFT converged a saddle, which in the learned potential leads from the whole precursor to the products. On the way in between the inhibitors, the potential found no hump that lay above both its own top of the reaction and a level 1.1 eV under the gas.", "doubts": ["Some of these results are doubtful; see the notes after them."], "values": [{"quantity": "energy of the saddle, from the layer and the gas apart", "eV": {"r²SCAN+rVV10": 1.23, "optB88-vdW": 1.2, "rev-vdW-DF2": 1.52}, "agreement": "The slab's 3 methods with dispersion agree on the sign, and span 0.32 eV, or 26% of r²SCAN+rVV10's value."}, {"quantity": "barrier, from the bound precursor to the saddle", "eV": {"r²SCAN+rVV10": 2.41, "optB88-vdW": 2.61, "rev-vdW-DF2": 2.56}, "agreement": "The slab's 3 methods with dispersion span 0.20 eV, or 8% of r²SCAN+rVV10's value."}, {"quantity": "reaction energy with all the products on the surface, from the layer and the gas apart", "eV": {"r²SCAN+rVV10": -1.28, "optB88-vdW": -1.43, "rev-vdW-DF2": -1.17}, "agreement": "The slab's 3 methods with dispersion agree on the sign, and span 0.26 eV, or 20% of r²SCAN+rVV10's value."}], "states": [{"state": "the reaction's top", "energy_eV": 1.23, "lengths_Å": {"Hf137–O133": 2.3, "Hf137–N149": 2.44, "N149–W72": 2.81}, "height_of_its_Hf_above_the_undisturbed_layer's_highest_heavy_atom_Å": -0.2, "bonded_neighbours_Å": {"W72": "10 W at 2.68 to 3.20", "O133": "C132 1.45, Si111 1.81, Hf137 2.30", "Hf137": "N167 2.06, N158 2.10, N149 2.44, O133 2.30, C138 2.52, C142 2.57, C139 2.60, C141 2.64, C140 2.67, C150 2.79", "N149": "C150 1.45, C148 1.45, Hf137 2.44"}, "bader_charges_e": {"W72": 0.15, "O133": -1.37, "Hf137": 2.42, "N149": -1.16}, "work_function_eV": 2.91, "dipole_e_Å": 1.76}, {"state": "the products on the surface", "energy_eV": -1.28, "lengths_Å": {"Hf137–O133": 1.93, "Hf137–N149": 5.15, "N149–W72": 2.23}, "height_of_its_Hf_above_the_undisturbed_layer's_highest_heavy_atom_Å": 1.6, "bonded_neighbours_Å": {"W72": "N149 2.23, 10 W at 2.65 to 3.24", "O133": "C132 1.40, Hf137 1.93", "Hf137": "O133 1.93, N167 2.04, N158 2.04, C140 2.52, C139 2.53, C138 2.54, C141 2.54, C142 2.54", "N149": "C148 1.47, C150 1.47, W71 2.19, W72 2.23"}, "bader_charges_e": {"W72": 0.32, "O133": -1.23, "Hf137": 2.41, "N149": -1.2}, "work_function_eV": 2.91, "dipole_e_Å": 1.76}], "notes_on_the_results": {"doubts": ["Its product is a neutral HfC₁₀H₂₀N₂O with no bond to the face or the layer, which could desorb. That wasn't calculated, so its rate isn't that of anything's staying, and leaves out any escape before that product falls back.", "Bonds that the equation doesn't show have changed in the products on the surface (Si111–O133 parted), and its energy includes that."]}}], "not_searched": ["The clean face's reaction HfCp(NMe₂)₃ → Hf(NMe₂)₃* + C₅H₅* wasn't searched here."], "rates": {"celsius": [150, 250, 350], "gas_pressure_Pa": 10, "log10_collisions_with_a_site_per_second": [4.1, 4.1, 4.0], "the_whole_molecule": {"vibrations": "estimated", "entropy_of_adsorption_J_per_mol_K_at_250_C_and_1_bar": -215, "desorption": {"log10_prefactor_per_second_at_250_C": 19.1, "arrhenius_activation_energy_eV_at_250_C": {"r²SCAN+rVV10": 1.07, "rev-vdW-DF2": 0.92, "optB88-vdW": 1.3}, "log10_rate_constant_per_second": {"r²SCAN+rVV10": [6.4, 8.8, 10.5], "rev-vdW-DF2": [8.1, 10.3, 11.7], "optB88-vdW": [3.6, 6.6, 8.6], "spread": [4.5, 3.7, 3.1]}}, "log10_share_of_sites_taken_if_it_did_not_react": {"r²SCAN+rVV10": [-2.3, -4.8, -6.4], "rev-vdW-DF2": [-4.0, -6.2, -7.6], "optB88-vdW": [-0.1, -2.5, -4.5], "spread": [3.9, 3.7, 3.1]}}, "reactions": [{"equation": "HfCp(NMe₂)₃ → C₁₁H₂₂HfN₃* + H*, by C–H scission, where the product has changes beyond this equation (1 more C–H bond parted)", "vibrations": "estimated", "over_its_transition_state_from_the_bound_molecule": {"log10_prefactor_per_second_at_250_C": 11.4, "arrhenius_activation_energy_eV_at_250_C": {"r²SCAN+rVV10": 0.64, "rev-vdW-DF2": 0.71, "optB88-vdW": 0.83}, "log10_rate_constant_per_second": {"r²SCAN+rVV10": [3.8, 5.2, 6.2], "rev-vdW-DF2": [2.9, 4.5, 5.6], "optB88-vdW": [1.5, 3.4, 4.7], "spread": [2.3, 1.8, 1.5]}}, "log10_reverse_rate_constant_per_second": {"r²SCAN+rVV10": [-6.2, -2.6, -0.1], "rev-vdW-DF2": [-3.6, -0.4, 1.7], "optB88-vdW": [-2.7, 0.3, 2.3], "spread": [3.5, 2.9, 2.4]}, "log10_chance_that_a_colliding_molecule_reacts_before_it_leaves": {"r²SCAN+rVV10": [-2.6, -3.6, -4.3], "rev-vdW-DF2": [-5.3, -5.8, -6.1], "optB88-vdW": [-2.1, -3.2, -3.9], "spread": [3.2, 2.6, 2.2]}, "log10_rate_per_site_per_second_if_it_were_the_only_reaction": {"r²SCAN+rVV10": [1.5, 0.4, -0.2], "rev-vdW-DF2": [-1.1, -1.7, -2.0], "optB88-vdW": [1.4, 0.9, 0.1], "spread": [2.6, 2.6, 2.1]}}, {"equation": "HfCp(NMe₂)₃ → Hf(C₅H₅)(NMe₂)₂* + NMe₂*"}, {"equation": "[C₃H₉O₃Si]* + HfCp(NMe₂)₃ → NMe₂* + [C₃H₉O₃Si]Hf(C₅H₅)(NMe₂)₂*, where the inhibitor's group is in square brackets", "vibrations": "estimated", "over_its_transition_state_from_the_bound_molecule": {"log10_prefactor_per_second_at_250_C": 9.3, "log10_rate_constant_per_second": {"r²SCAN+rVV10": [-18.2, -12.9, -9.4], "rev-vdW-DF2": [-19.9, -14.3, -10.5], "optB88-vdW": [-20.5, -14.8, -11.0], "spread": [2.3, 1.9, 1.6]}}, "log10_rate_per_site_per_second_if_it_were_the_only_reaction": {"r²SCAN+rVV10": [-20.4, -17.7, -15.8], "rev-vdW-DF2": [-23.9, -20.5, -18.1], "optB88-vdW": [-20.6, -17.3, -15.5], "spread": [3.5, 3.2, 2.6]}}]}}, "on_the_layer_with_one_molecule_missing": {"the_layer_alone": {"room_above_the_roomiest_site_Å": 4.6, "work_function_eV": 3.58, "dipole_e_Å": 1.2}, "binding": {"value": {"quantity": "adsorption energy of the whole precursor, which is negative where it binds", "eV": {"r²SCAN+rVV10": -1.8, "optB88-vdW": -1.58, "rev-vdW-DF2": -1.41}, "agreement": "The slab's 3 methods with dispersion agree on the sign, and span 0.39 eV, or 22% of r²SCAN+rVV10's value."}, "held_by": "bonding of its N to the face's W and bonding of its Hf to the face's W", "shortest_distances_Å": {"its Hf to the face's W": 3.13, "its N to the face's W": 2.27}, "height_of_its_Hf_above_the_undisturbed_layer's_highest_heavy_atom_Å": -2.5, "bader_charge_of_the_bound_molecule_e": -0.33}, "reactions": [{"sort": "scission of one of its C–H bonds", "equation": "HfCp(NMe₂)₃ → C₁₁H₂₂HfN₃* + H*, by C–H scission", "outcome": "DFT converged a saddle. On the way in between the inhibitors, the potential found no hump that lay above both its own top of the reaction and a level 1.1 eV under the gas.", "doubts": ["Some of these results are doubtful; see the notes after them."], "values": [{"quantity": "energy of the saddle, from the layer and the gas apart", "eV": {"r²SCAN+rVV10": -1.44, "optB88-vdW": -1.02, "rev-vdW-DF2": -1.0}, "agreement": "The slab's 3 methods with dispersion agree on the sign, and span 0.44 eV, or 31% of r²SCAN+rVV10's value."}, {"quantity": "barrier, from the bound precursor to the saddle", "eV": {"r²SCAN+rVV10": 0.36, "optB88-vdW": 0.56, "rev-vdW-DF2": 0.41}, "agreement": "The slab's 3 methods with dispersion span 0.20 eV, or 56% of r²SCAN+rVV10's value."}, {"quantity": "that top less the same reaction's on the clean face, each from its own reactants apart, in its own cell and at its own best site, which needn't be the same one", "eV": {"r²SCAN+rVV10": 2.51, "optB88-vdW": 1.95, "rev-vdW-DF2": 2.34}, "agreement": "The slab's 3 methods with dispersion agree on the sign, and span 0.56 eV, or 22% of r²SCAN+rVV10's value."}, {"quantity": "reaction energy with all the products on the surface, from the layer and the gas apart", "eV": {"r²SCAN+rVV10": -2.63, "optB88-vdW": -2.08, "rev-vdW-DF2": -2.07}, "agreement": "The slab's 3 methods with dispersion agree on the sign, and span 0.56 eV, or 21% of r²SCAN+rVV10's value."}], "states": [{"state": "the reaction's top", "energy_eV": -1.44, "lengths_Å": {"C133–H139": 1.51, "H139–W67": 1.81, "C133–W67": 2.41}, "height_of_its_Hf_above_the_undisturbed_layer's_highest_heavy_atom_Å": -2.2, "bonded_neighbours_Å": {"W67": "H139 1.81, C133 2.41, 10 W at 2.72 to 3.16", "C133": "H138 1.09, H137 1.10, N132 1.45, W67 2.41", "H139": "W67 1.81, W68 2.12"}, "bader_charges_e": {"W67": 0.22, "C133": 0.13, "H139": -0.2}, "work_function_eV": 2.99, "dipole_e_Å": 1.69}, {"state": "the products on the surface", "energy_eV": -2.63, "lengths_Å": {"C133–H139": 2.81, "H139–W67": 1.91, "C133–W67": 2.39}, "height_of_its_Hf_above_the_undisturbed_layer's_highest_heavy_atom_Å": -2.5, "bonded_neighbours_Å": {"W67": "H139 1.91, H137 2.15, C133 2.39, 10 W at 2.67 to 3.14", "C133": "H138 1.12, H137 1.13, N132 1.44, W72 2.27, W67 2.39, W71 2.56", "H139": "W67 1.91, W83 1.99, W66 2.04"}, "bader_charges_e": {"W67": 0.29, "C133": -0.13, "H139": -0.49}, "work_function_eV": 3.61, "dipole_e_Å": 1.18}], "positions_Å": {"the reaction's top": "W67 -0.79 10.92 12.67; W68 -0.97 13.70 12.56; W70 4.66 7.67 12.61; W72 1.75 12.04 12.81; W75 4.44 10.40 12.87; Hf111 3.02 11.38 15.77; C112 2.60 9.38 17.45; C113 1.33 9.94 17.23; C114 1.33 11.25 17.77; C115 2.59 11.50 18.32; C116 3.39 10.35 18.11; H117 2.90 8.38 17.21; H118 0.48 9.45 16.79; H119 0.48 11.92 17.79; H120 2.90 12.40 18.82; H121 4.40 10.19 18.46; C122 4.45 8.52 15.26; N123 4.60 9.96 15.09; C124 5.87 10.30 15.76; H125 4.72 8.20 16.27; H126 5.24 7.99 14.63; H127 3.45 8.18 15.01; H128 6.09 11.36 15.67; H129 6.70 9.76 15.29; H130 5.82 10.01 16.82; C131 0.82 13.47 15.46; N132 1.10 12.13 14.93; C133 -0.13 11.37 14.95; H134 0.57 13.46 16.52; H135 -0.03 13.92 14.91; H136 1.67 14.14 15.30; H137 -0.80 11.67 15.77; H138 0.04 10.30 14.99; H139 -1.02 12.14 13.99; C140 3.89 14.45 16.11; N141 4.14 13.04 16.38; C142 5.05 13.01 17.52; H143 3.22 14.91 16.86; H144 3.46 14.61 15.12; H145 4.82 15.03 16.14; H146 5.28 12.00 17.84; H147 6.00 13.49 17.26; H148 4.64 13.56 18.38"}, "notes_on_the_results": {"doubts": ["Its saddle wasn't followed down to the reactants and the products."]}}], "not_searched": ["No further reaction was searched, since in the learned potential the precursor reacts freely with the face itself."], "rates": {"celsius": [150, 250, 350], "gas_pressure_Pa": 10, "log10_collisions_with_a_site_per_second": [4.1, 4.1, 4.0], "the_whole_molecule": {"vibrations": "estimated", "entropy_of_adsorption_J_per_mol_K_at_250_C_and_1_bar": -258, "desorption": {"log10_prefactor_per_second_at_250_C": 21.3, "arrhenius_activation_energy_eV_at_250_C": {"r²SCAN+rVV10": 1.8, "rev-vdW-DF2": 1.4, "optB88-vdW": 1.57}, "log10_rate_constant_per_second": {"r²SCAN+rVV10": [-0.1, 4.0, 6.8], "rev-vdW-DF2": [4.6, 7.8, 10.0], "optB88-vdW": [2.6, 6.2, 8.6], "spread": [4.7, 3.8, 3.2]}}, "log10_share_of_sites_taken_if_it_did_not_react": {"r²SCAN+rVV10": [0.0, -0.3, -2.7], "rev-vdW-DF2": [-0.6, -3.7, -5.9], "optB88-vdW": [0.0, -2.1, -4.6], "spread": [0.6, 3.4, 3.2]}}, "reactions": [{"equation": "HfCp(NMe₂)₃ → C₁₁H₂₂HfN₃* + H*, by C–H scission", "vibrations": "estimated", "over_its_transition_state_from_the_bound_molecule": {"log10_prefactor_per_second_at_250_C": 10.3, "arrhenius_activation_energy_eV_at_250_C": {"r²SCAN+rVV10": 0.32, "rev-vdW-DF2": 0.38, "optB88-vdW": 0.52}, "log10_rate_constant_per_second": {"r²SCAN+rVV10": [6.5, 7.2, 7.7], "rev-vdW-DF2": [5.8, 6.7, 7.3], "optB88-vdW": [4.1, 5.3, 6.1], "spread": [2.4, 1.9, 1.6]}}, "log10_reverse_rate_constant_per_second": {"r²SCAN+rVV10": [-4.2, -1.4, 0.5], "rev-vdW-DF2": [-3.0, -0.4, 1.3], "optB88-vdW": [-2.8, -0.3, 1.5], "spread": [1.4, 1.1, 1.0]}, "log10_chance_that_a_colliding_molecule_reacts_before_it_leaves": {"r²SCAN+rVV10": [0.0, 0.0, 0.0], "rev-vdW-DF2": [0.0, -1.2, -2.7], "optB88-vdW": [0.0, -1.0, -2.5], "spread": [0.0, 1.2, 2.7]}, "log10_rate_per_site_per_second": {"r²SCAN+rVV10": [4.1, 4.1, 4.0], "rev-vdW-DF2": [4.1, 2.9, 1.3], "optB88-vdW": [3.8, 3.1, 1.5], "spread": [0.3, 1.2, 2.7]}}]}}, "notes_on_the_results": {"doubts": ["Of the full layer's 2 molecules, 1 broke further than its equation says, as it was packed."]}, "run_times": ["annealing of the layer with the learned potential PET-MAD and D3(BJ), 2 runs (110 to 136 atoms): 237 to 757 s each on 16 vCPUs (AMD EPYC).", "search for the precursor's poses on the layer with the learned potential PET-MAD and D3(BJ), 2 runs (148 to 174 atoms): 873 to 1,009 s each on 16 vCPUs (AMD EPYC).", "search for the precursor's reaction in the layer with the learned potential PET-MAD and D3(BJ), 4 runs (148 to 174 atoms): 2,309 to 3,165 s each on 16 vCPUs (AMD EPYC, Intel Xeon).", "r²SCAN+rVV10 relaxation of a molecule in the DFT code, with the learned potential PET-MAD choosing the steps (38 atoms): 79 s on 16 vCPUs (AMD EPYC).", "r²SCAN+rVV10 single point of a molecule in the DFT code, with a search for lower electronic states (38 atoms): 49 s on 16 vCPUs (AMD EPYC).", "r²SCAN+rVV10 relaxation, with the learned potential PET-MAD choosing the steps, 10 runs (110 to 174 atoms): 58 to 1,187 s each on 16 vCPUs (AMD EPYC, Intel Xeon).", "anneals by molecular dynamics, and relaxations with a learned potential, and not DFT, 6 runs (148 to 174 atoms): 136 to 231 s each on one shared H100.", "r²SCAN+rVV10 single point, with a search for lower electronic states, 11 runs (110 to 174 atoms): 873 to 3,933 s each on 16 vCPUs (AMD EPYC, Intel Xeon).", "r²SCAN+rVV10 search for a saddle in the DFT code, with the learned potential PET-MAD choosing the steps, 5 runs (148 to 174 atoms): 297 to 2,429 s each on 16 vCPUs (AMD EPYC, Intel Xeon).", "r²SCAN+rVV10 held relaxation, with the learned potential PET-MAD choosing the steps (174 atoms): 665 s on 16 vCPUs (AMD EPYC).", "rev-vdW-DF2 single point, with a search for lower electronic states, 11 runs (110 to 174 atoms): 508 to 2,927 s each on 16 vCPUs (AMD EPYC, Intel Xeon).", "optB88-vdW single point, with a search for lower electronic states, 11 runs (110 to 174 atoms): 394 to 2,739 s each on 16 vCPUs (AMD EPYC, Intel Xeon).", "rev-vdW-DF2 single point of a molecule in the DFT code, with a search for lower electronic states (38 atoms): 27 s on 16 vCPUs (AMD EPYC).", "optB88-vdW single point of a molecule in the DFT code, with a search for lower electronic states (38 atoms): 33 s on 16 vCPUs (AMD EPYC)."]}